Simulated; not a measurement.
{"formula": "Ga2O3", "crystal": "β-Ga2O3", "space_group": "C2/m", "property": "how much a point defect lowers the lattice thermal conductivity", "of": {"defect": "As on Ga's site", "site": "4i (0.3412, 0, 0.1853)", "charge": 2, "unpaired_electrons": 0, "guest's_distance_from_that_site_in_r²SCAN_Å": 0.05, "masses_amu": {"As": 74.9, "Ga": 69.7}, "1e20_per_cm3_as_percent_of_the_atoms": 0.11}, "series": ["Defects on Ga's site in β-Ga2O3, at a charge of +2, as scatterers of heat", "As on Ga's site in β-Ga2O3, at each charge, as a scatterer of heat", "As on Ga's site in different crystals, at a charge of +2, as a scatterer of heat"], "method": {"programs": "VASP 6.6.1 for the forces, phono3py 4.13 for three-phonon scattering and the Boltzmann equation, FourPhonon 1.3 for four-phonon scattering, and our own scripts for the sum over the three lowest branches, isotope scattering (by Tamura's formula), relaxations, force constants and T-matrix", "steps": ["The defect's spin and starting structure were taken from a separate search of ours in VASP, among several structures. By that search's energies in r²SCAN, set against HSE06's band edges, this is its stable charge for Fermi levels from 0 to 2.87 eV above the valence-band top, in a gap of 4.2 eV.", "It was relaxed in r²SCAN in supercells of 90 and 160 sites, and from r²SCAN's structure in HSE06 and in PBEsol in 90, each at that method's own lattice constants, in a uniform background charge. Its distances and stretching constants are given for the large supercell in r²SCAN, and for the small one in the other two.", "In each of those, force constants were calculated for the guest and its first neighbours, and for any far-moved or spin-bearing atoms and their neighbours, by moves of ±0.02 Å, with symmetry used for equivalent atoms. In r²SCAN's small supercell that was done for the nearest 16 atoms, out to about the second neighbours, and every method takes the outer ones' part from there. HSE06 and PBEsol take the change from the small supercell to the large one from r²SCAN. Further out, to about 9 Å, the change in the force constants comes from the defect's strain and the pure crystal's third-order constants.", "Each phonon's rate of scattering is the T-matrix's, which holds to all orders for one defect in an endless crystal (after Mingo and others, 2010). It's averaged over the defect's orientations, multiplied by the concentration, and added to the phonon's other rates. A rate that is given for a frequency is a weighted mean over the phonons within about 12% of it, each scaled to it as the fourth power (or within about 20% and as the square, for the pure crystal's). So near a sharp resonance it can be far from the rate at that very frequency. Mass and bonds interfere, so their separate parts don't add up to the whole. A resonance here is a frequency at which one scattering channel's phase shift rises through an odd multiple of π/2, where that channel scatters as strongly as it can. It may be sharp or very broad, and is counted only if the shift goes on by at least 0.1π before it falls back. The shifts are found with the crystal's spectrum smoothed over about 0.2% of its highest frequency, so a resonance that needs a sharper feature of that spectrum, such as a flat band's edge, isn't counted. In 200 tests on coarser grids of frequencies and wavevectors, 96% gave the same result within 3%. In the others the lowest resonance moved by up to 60%, or was found on only one grid.", "The pure crystal was relaxed in each method, at 0 K and with no thermal expansion. HSE06's was relaxed in r²SCAN with the hybrid's change in the forces and stress added, as found in a supercell of 90 atoms.", "Its harmonic force constants come from moving each atom by ±0.02 Å, in r²SCAN in a supercell of 160 atoms. HSE06's and PBEsol's are those, plus the method's own difference from r²SCAN in 90 atoms. Each supercell has one k-point, away from Γ, and a cutoff of 420 eV. The dipoles' long-range part has VASP's Born charges in PBEsol, and the electronic permittivity in r²SCAN from our DFT code. It's multiplied by 1.05 in HSE06 and 0.91 in PBEsol, as fitted to their distant force constants.", "Its third- and fourth-order constants were fitted to the forces in small, randomly shaken supercells, in r²SCAN and in PBEsol. HSE06 has no fit of its own. It takes r²SCAN's, with the third order multiplied by 0.99, the ratio of the two methods' cubic forces in one shaken supercell.", "The conductivity is the lattice's alone, with three-phonon, four-phonon and natural isotope scattering, and is a mean over directions unless one is named. Relaxation times were summed over a mesh of 2,990 wavevectors, except in the three lowest branches, which our own script summed over 6,000 distinct ones that crowd towards Γ. There the three- and four-phonon rates are interpolated, with the three-phonon ones near Γ calculated on meshes two and four times as fine. For longer waves than were calculated, both are taken to fall as the square of the frequency. What the full solution of the Boltzmann equation adds to the relaxation times' result was taken from a mesh of 126 wavevectors, and the tunnelling between branches was added."], "known_error": "This method missed our pass mark against measurements at 300 K. For 11 impurities that give few free carriers, r²SCAN's added thermal resistivity is typically off by a factor of 1.6, either way, where the mark was 1.5. The worst three are off by 2.5 to 3, and the conductivity itself typically by 22%. Of 21 pairs of their samples that differ clearly, 15 are in the right order. A twelfth impurity gave no result. No oxide is in that check. It's much worse for dopants that give free carriers. For five in Si, 3C-SiC and GaN, the measured added resistivity is typically four times r²SCAN's, and can be far more, probably because the carriers' own scattering is left out. So these values aren't those of a crystal with that many free carriers. The change in the force constants is cut off beyond the nearest atoms, in every method alike. Against r²SCAN's own forces for a frozen sound wave, on ten dopants, that put the bonds' part of the scattering off by about 10% in the middle of the acoustic band, and by a typical factor of 1.5 (2.7 at worst) at the lowest frequencies tested, either way. Against published calculations of 12 defects, r²SCAN's added resistivity is within 40% for nine. For three shallow dopants it's about two to four times smaller than theirs, which we haven't explained."}, "results": {"r²SCAN": {"mean_conductivity_at_300_K_without_free_carriers_W_per_m_K": {"pure": 19.0, "1e17 per cm³": 19.0, "1e18 per cm³": 19.0, "1e19 per cm³": 18.9, "1e20 per cm³": 17.6, "1e21 per cm³": 12.4}, "defects_per_cm3_that_lower_it_by": {"a tenth": 1.4e+20, "half": "over 1e21"}, "with_1e20_defects_per_cm3": {"fall_at_300_K_percent": 7.7, "added_thermal_resistivity_at_300_K_m_K_per_kW": 4.4, "conductivity_at_300_K_with_part_of_the_scattering_W_per_m_K": {"the change of mass alone": 19.0, "the change of the bonds alone": 17.6}, "other_conductivities_W_per_m_K": {"along a, at 300 K": {"pure": 14.1, "with_defects": 13.2}, "along b, at 300 K": {"pure": 24.5, "with_defects": 22.2}, "across a and b, at 300 K": {"pure": 18.6, "with_defects": 17.3}, "at 200 K": {"pure": 32.5, "with_defects": 28.4}, "at 400 K": {"pure": 13.6, "with_defects": 12.8}, "at 600 K": {"pure": 8.71, "with_defects": 8.42}, "with boundaries that limit free paths to 20 nm, at 300 K": {"pure": 6.17, "with_defects": 5.69}, "with boundaries that limit free paths to 100 nm, at 300 K": {"pure": 10.2, "with_defects": 9.23}, "with boundaries that limit free paths to 1000 nm, at 300 K": {"pure": 15.0, "with_defects": 13.6}}, "below_which_half_of_the_heat_is_carried_by_relaxation_times_at_300_K": {"frequency_THz": {"pure": 2.3}, "free_path_nm": {"pure": 79}}, "mean_scattering_rates_of_phonons_at_300_K_per_ns": {"1 THz": {"by_the_defects": 0.12, "by_their_mass_alone": 0.00045, "by_their_bonds_alone": 0.12, "in_the_pure_crystal": 16}, "1.5 THz": {"by_the_defects": 0.74, "by_their_mass_alone": 0.0025, "by_their_bonds_alone": 0.74, "in_the_pure_crystal": 36}, "2 THz": {"by_the_defects": 4.0, "by_their_mass_alone": 0.0095, "by_their_bonds_alone": 4.0, "in_the_pure_crystal": 63}, "3 THz": {"by_the_defects": 16, "by_their_mass_alone": 0.054, "by_their_bonds_alone": 16, "in_the_pure_crystal": 130}, "4 THz": {"by_the_defects": 49, "by_their_mass_alone": 0.44, "by_their_bonds_alone": 49, "in_the_pure_crystal": 210}, "6 THz": {"by_the_defects": 61, "by_their_mass_alone": 0.47, "by_their_bonds_alone": 62, "in_the_pure_crystal": 320}}}, "lowest_resonance": "none up to 7.8 THz, below which over 90% of the pure crystal's heat is carried", "the_guest's_neighbours": [{"to": "2 O", "distance_Å": 1.83, "stretching_constant_eV_per_Å2": 9.2}, {"to": "1 O", "distance_Å": 1.84, "stretching_constant_eV_per_Å2": 7.6}, {"to": "1 O", "distance_Å": 1.88, "stretching_constant_eV_per_Å2": 5.8}, {"to": "2 O", "distance_Å": 1.91, "stretching_constant_eV_per_Å2": 3.2}], "Ga's_neighbours_in_the_pure_crystal": [{"to": "3 O", "distance_Å": 1.95, "stretching_constant_eV_per_Å2": 6.1}, {"to": "1 O", "distance_Å": 2.01, "stretching_constant_eV_per_Å2": 3.3}, {"to": "2 O", "distance_Å": 2.08, "stretching_constant_eV_per_Å2": 1.2}], "principal_stiffnesses_against_moving_that_atom_alone_eV_per_Å2": {"As": [28.5, 32.5, 34.5], "Ga in the pure crystal": [13.7, 18.4, 19.8]}}, "HSE06": {"mean_conductivity_at_300_K_without_free_carriers_W_per_m_K": {"pure": 16.4, "1e17 per cm³": 16.4, "1e18 per cm³": 16.4, "1e19 per cm³": 16.3, "1e20 per cm³": 15.2, "1e21 per cm³": 10.9}, "defects_per_cm3_that_lower_it_by": {"a tenth": 1.5e+20, "half": "over 1e21"}, "with_1e20_defects_per_cm3": {"fall_at_300_K_percent": 7.2, "added_thermal_resistivity_at_300_K_m_K_per_kW": 4.7, "conductivity_at_300_K_with_part_of_the_scattering_W_per_m_K": {"the change of mass alone": 16.4, "the change of the bonds alone": 15.2}, "other_conductivities_W_per_m_K": {"along a, at 300 K": {"pure": 12.1, "with_defects": 11.4}, "along b, at 300 K": {"pure": 20.9, "with_defects": 19.1}, "across a and b, at 300 K": {"pure": 16.3, "with_defects": 15.3}, "at 200 K": {"pure": 27.7, "with_defects": 24.4}, "at 400 K": {"pure": 11.8, "with_defects": 11.2}, "at 600 K": {"pure": 7.61, "with_defects": 7.38}, "with boundaries that limit free paths to 20 nm, at 300 K": {"pure": 5.65, "with_defects": 5.23}, "with boundaries that limit free paths to 100 nm, at 300 K": {"pure": 9.04, "with_defects": 8.24}, "with boundaries that limit free paths to 1000 nm, at 300 K": {"pure": 13.1, "with_defects": 11.9}}, "below_which_half_of_the_heat_is_carried_by_relaxation_times_at_300_K": {"frequency_THz": {"pure": 2.2}, "free_path_nm": {"pure": 74}}, "mean_scattering_rates_of_phonons_at_300_K_per_ns": {"1 THz": {"by_the_defects": 0.14, "by_their_mass_alone": 0.00045, "by_their_bonds_alone": 0.14, "in_the_pure_crystal": 21}, "1.5 THz": {"by_the_defects": 0.89, "by_their_mass_alone": 0.0025, "by_their_bonds_alone": 0.89, "in_the_pure_crystal": 47}, "2 THz": {"by_the_defects": 5.7, "by_their_mass_alone": 0.0096, "by_their_bonds_alone": 5.8, "in_the_pure_crystal": 82}, "3 THz": {"by_the_defects": 20, "by_their_mass_alone": 0.059, "by_their_bonds_alone": 20, "in_the_pure_crystal": 160}, "4 THz": {"by_the_defects": 55, "by_their_mass_alone": 0.54, "by_their_bonds_alone": 55, "in_the_pure_crystal": 280}, "6 THz": {"by_the_defects": 63, "by_their_mass_alone": 0.5, "by_their_bonds_alone": 64, "in_the_pure_crystal": 380}}}, "lowest_resonance": "none up to 7.9 THz, below which over 90% of the pure crystal's heat is carried", "the_guest's_neighbours": [{"to": "2 O", "distance_Å": 1.82, "stretching_constant_eV_per_Å2": 9.6}, {"to": "1 O", "distance_Å": 1.84, "stretching_constant_eV_per_Å2": 8.1}, {"to": "1 O", "distance_Å": 1.86, "stretching_constant_eV_per_Å2": 6.8}, {"to": "2 O", "distance_Å": 1.9, "stretching_constant_eV_per_Å2": 3.9}], "Ga's_neighbours_in_the_pure_crystal": [{"to": "2 O", "distance_Å": 1.94, "stretching_constant_eV_per_Å2": 5.8}, {"to": "1 O", "distance_Å": 1.94, "stretching_constant_eV_per_Å2": 5.4}, {"to": "1 O", "distance_Å": 2.01, "stretching_constant_eV_per_Å2": 3.1}, {"to": "2 O", "distance_Å": 2.08, "stretching_constant_eV_per_Å2": 0.8}], "principal_stiffnesses_against_moving_that_atom_alone_eV_per_Å2": {"As": [30.4, 34.3, 36.8], "Ga in the pure crystal": [13.3, 17.4, 19.4]}}, "PBEsol": {"mean_conductivity_at_300_K_without_free_carriers_W_per_m_K": {"pure": 17.2, "1e17 per cm³": 17.2, "1e18 per cm³": 17.2, "1e19 per cm³": 17.1, "1e20 per cm³": 16.0, "1e21 per cm³": 11.4}, "defects_per_cm3_that_lower_it_by": {"a tenth": 1.5e+20, "half": "over 1e21"}, "with_1e20_defects_per_cm3": {"fall_at_300_K_percent": 7.2, "added_thermal_resistivity_at_300_K_m_K_per_kW": 4.5, "conductivity_at_300_K_with_part_of_the_scattering_W_per_m_K": {"the change of mass alone": 17.2, "the change of the bonds alone": 16.0}, "other_conductivities_W_per_m_K": {"along a, at 300 K": {"pure": 12.5, "with_defects": 11.7}, "along b, at 300 K": {"pure": 22.4, "with_defects": 20.5}, "across a and b, at 300 K": {"pure": 16.8, "with_defects": 15.7}, "at 200 K": {"pure": 29.1, "with_defects": 25.7}, "at 400 K": {"pure": 12.3, "with_defects": 11.7}, "at 600 K": {"pure": 7.93, "with_defects": 7.68}, "with boundaries that limit free paths to 20 nm, at 300 K": {"pure": 5.83, "with_defects": 5.4}, "with boundaries that limit free paths to 100 nm, at 300 K": {"pure": 9.48, "with_defects": 8.65}, "with boundaries that limit free paths to 1000 nm, at 300 K": {"pure": 13.8, "with_defects": 12.6}}, "below_which_half_of_the_heat_is_carried_by_relaxation_times_at_300_K": {"frequency_THz": {"pure": 2.2}, "free_path_nm": {"pure": 72}}, "mean_scattering_rates_of_phonons_at_300_K_per_ns": {"1 THz": {"by_the_defects": 0.13, "by_their_mass_alone": 0.00052, "by_their_bonds_alone": 0.13, "in_the_pure_crystal": 18}, "1.5 THz": {"by_the_defects": 0.82, "by_their_mass_alone": 0.0029, "by_their_bonds_alone": 0.82, "in_the_pure_crystal": 40}, "2 THz": {"by_the_defects": 4.9, "by_their_mass_alone": 0.012, "by_their_bonds_alone": 4.9, "in_the_pure_crystal": 70}, "3 THz": {"by_the_defects": 18, "by_their_mass_alone": 0.066, "by_their_bonds_alone": 18, "in_the_pure_crystal": 140}, "4 THz": {"by_the_defects": 45, "by_their_mass_alone": 0.45, "by_their_bonds_alone": 45, "in_the_pure_crystal": 230}, "6 THz": {"by_the_defects": 62, "by_their_mass_alone": 0.33, "by_their_bonds_alone": 63, "in_the_pure_crystal": 350}}}, "lowest_resonance": {"frequency_THz": 4.4}, "the_guest's_neighbours": [{"to": "2 O", "distance_Å": 1.84, "stretching_constant_eV_per_Å2": 8.7}, {"to": "1 O", "distance_Å": 1.85, "stretching_constant_eV_per_Å2": 7.6}, {"to": "1 O", "distance_Å": 1.89, "stretching_constant_eV_per_Å2": 6.0}, {"to": "2 O", "distance_Å": 1.92, "stretching_constant_eV_per_Å2": 3.5}], "Ga's_neighbours_in_the_pure_crystal": [{"to": "3 O", "distance_Å": 1.95, "stretching_constant_eV_per_Å2": 5.7}, {"to": "1 O", "distance_Å": 2.02, "stretching_constant_eV_per_Å2": 3.2}, {"to": "2 O", "distance_Å": 2.08, "stretching_constant_eV_per_Å2": 1.2}], "principal_stiffnesses_against_moving_that_atom_alone_eV_per_Å2": {"As": [26.9, 30.6, 32.9], "Ga in the pure crystal": [12.6, 16.7, 18.4]}}}, "agreement": "At 300 K, 1e20 of these defects per cm³ lower the mean conductivity by 7.7% in r²SCAN, 7.2% in HSE06 and 7.2% in PBEsol. So the methods agree closely on the added resistivity, whose largest value is 1.08 times the smallest. Beside that of the Ga that it replaces, the guest's mean stiffness is 84% higher in r²SCAN, 103% higher in HSE06 and 89% higher in PBEsol. In every method the change of the bonds alone scatters more than that of mass. The lowest resonance is at 4.4 THz in PBEsol, but r²SCAN and HSE06 have none in the range that was searched.", "structure": {"host": {"cell_in_Å": {"r²SCAN": {"a": 12.276, "b": 3.047, "c": 5.822, "β": 103.8}, "HSE06": {"a": 12.285, "b": 3.042, "c": 5.807, "β": 103.736}, "PBEsol": {"a": 12.273, "b": 3.049, "c": 5.811, "β": 103.733}}, "sites_in_r²SCAN": [["Ga", "4i", 0.0907, 0.0, 0.295], ["Ga", "4i", 0.3412, 0.0, 0.1853], ["O", "4i", 0.1647, 0.0, 0.6094], ["O", "4i", 0.1733, 0.0, 0.0629], ["O", "4i", 0.4963, 0.0, 0.7561]], "starting_structure": "a measured one from the Crystallography Open Database"}, "the_guest's_place_in_r²SCAN_as_fractions_of_the_cell": [0.341, 0.0, 0.177], "nearby_atoms_in_r²SCAN_in_Å_from_the_guest_with_x_along_a_and_y_in_the_plane_of_a_and_b": [["As", 0.0, 0.0, 0.0], ["O", -0.3, -1.39, 1.15], ["O", -0.3, 1.39, 1.15], ["O", 1.81, 0.0, 0.34], ["O", -1.8, 0.0, -0.54], ["O", 0.19, -1.38, -1.31], ["O", 0.19, 1.38, -1.3], ["Ga", -0.01, 3.1, 0.04], ["Ga", -0.01, -3.1, 0.04], ["Ga", -1.77, -1.55, -2.09], ["Ga", -1.77, 1.55, -2.09], ["Ga", -3.27, 0.0, 0.72], ["Ga", 2.9, -1.55, 0.66], ["Ga", 2.9, 1.55, 0.66], ["Ga", 0.11, -1.5, 3.02], ["Ga", 0.11, 1.51, 3.02]]}, "notes": {"on all the methods": ["These values are for this defect alone, spread at random, with no clusters or precipitates. The higher concentrations may be far more than the crystal can dissolve.", "A charged defect comes with free carriers or with other defects that balance its charge, and their own scattering is left out, as is any heat that carriers conduct. For a shallow dopant, the free carriers can scatter more than the dopant does.", "The charge's pull on the ions is included only within the supercell. In 16 tests in r²SCAN, carrying it on to 11 Å by Coulomb's law typically raised the added resistivity by about 10% (from −4 to +21%), so it's probably a little low here, unless other charges screen that pull. The rates at the lowest frequencies typically rose by half, and at most nearly threefold, while some others fell. In 56 more tests it moved the lowest resonance by over 10% in about a tenth, and at most by a factor of two.", "Spin–orbit coupling is left out.", "In r²SCAN, the added resistivity at 1e20 per cm³ changes by 3.1% without the finest mesh of wavevectors, by relaxation times, and by 12% if the second neighbours' own force constants come from the strain alone.", "One of the pure crystal's shear moduli can be found from its long waves in two ways, which elasticity requires to agree. As speeds of sound, they differ by 8% in r²SCAN, probably from errors in the supercell's most distant force constants. ", "The pure crystal's own force constants and scattering rates were calculated once beforehand, in 1,291 core-hours, which the runs below leave out.", "VASP prints its BRMIX warning once in a charged cell's first, rough run, since that starts from neutral atoms' density. That one is harmless."]}, "run_times": ["r²SCAN relaxation in VASP (90 atoms): 1,193 s on 16 vCPUs (AMD EPYC).", "r²SCAN force constants in VASP, 5 runs (90 atoms): 2,016 to 3,059 s each on 16 vCPUs (AMD EPYC, Intel Xeon).", "the change in the force constants, and the supercell's stability, 4 runs: 2 s each on 4 vCPUs (AMD EPYC).", "r²SCAN relaxation in VASP, 2 runs (160 atoms): 366 to 1,503 s each on 32 vCPUs (AMD EPYC, Intel Xeon).", "r²SCAN force constants in VASP, 5 runs (160 atoms): 1,676 to 2,121 s each on 32 vCPUs (AMD EPYC, Intel Xeon).", "the T-matrix, and the Boltzmann equation in phono3py, 3 runs: 125 to 185 s each on 16 vCPUs (AMD EPYC, Intel Xeon).", "the scattering's phase shifts, for any resonances, 3 runs: 49 to 83 s each on 16 vCPUs (AMD EPYC, Intel Xeon).", "HSE06 relaxation in VASP (90 atoms): 1,302 s on 32 vCPUs (Intel Xeon).", "HSE06 force constants in VASP, 5 runs (90 atoms): 2,353 to 3,542 s each on 32 vCPUs (AMD EPYC, Intel Xeon).", "PBEsol relaxation in VASP (90 atoms): 272 s on 16 vCPUs (Intel Xeon).", "PBEsol force constants in VASP (90 atoms): 3,058 s on 16 vCPUs (AMD EPYC)."]}